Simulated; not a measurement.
{"formula": "CrVO3", "space_group": "P1", "property": "effective masses", "method": {"name": "r²SCAN+U without spin–orbit coupling or phonons, as the bare bands' conductivity masses, averaged over each edge's carriers at 300 K", "program": "The DFT code and BoltzTraP2 26.3.1"}, "notes": ["A carrier's mass is the harmonic mean over directions.", "The distance to the next band is the least at one k-point, among the states within 0.1 eV of the edge.", "The moments are held in their order, which a real crystal may have lost at 300 K. Another order, even of nearly the same energy, can halve or double a heavy mass.", "Values are capped at 50 mₑ. A heavier mass is only rough, and the interpolation's noise can make it far too light.", "These masses can depend strongly on the U, and with the same U two codes differed by a quarter in one of our tests. Real carriers in such a crystal may hop as small polarons, which are left out.", "The remaining notes are on the crystal's structure and ground state.", "In our tests on oxides, the gap in r²SCAN with a U missed measured ones by 0.5 eV on average, and was about as often too wide as too narrow.", "r²SCAN+U can choose the wrong magnetic order, or give one to a crystal that really has none."], "caution": "Some of these results are doubtful; see the notes after them.", "structure": {"cell": {"a": 4.99, "b": 5.422, "c": 7.393, "alpha": 83.19, "beta": 89.89, "gamma": 90.02}, "sites": [["Cr", "1a", 0, 0, 0], ["Cr", "1a", 0.0006, 0.0023, 0.5005], ["Cr", "1a", 0.5001, 0.89, 0.6952], ["Cr", "1a", 0.9984, 0.3944, 0.1951], ["V", "1a", 0.0018, 0.3955, 0.6958], ["V", "1a", 0.4982, 0.8985, 0.1982], ["V", "1a", 0.5004, 0.4969, 0.4956], ["V", "1a", 0.5029, 0.4994, 0.9963], ["O", "1a", 0.1538, 0.0416, 0.7508], ["O", "1a", 0.1547, 0.3469, 0.4407], ["O", "1a", 0.1932, 0.6978, 0.0948], ["O", "1a", 0.3027, 0.1999, 0.0943], ["O", "1a", 0.3477, 0.8553, 0.4447], ["O", "1a", 0.345, 0.5435, 0.7464], ["O", "1a", 0.6519, 0.852, 0.9444], ["O", "1a", 0.6569, 0.5458, 0.2529], ["O", "1a", 0.6957, 0.1925, 0.5983], ["O", "1a", 0.8056, 0.6983, 0.5997], ["O", "1a", 0.8453, 0.3508, 0.9465], ["O", "1a", 0.8523, 0.0474, 0.2507]], "relaxed_in": "r²SCAN+U (U = 1 eV on Cr and 1 eV on V)", "starting_structure": "a calculated one from the Materials Project"}, "values": {"electron_mass_mₑ": 22, "electron_masses_by_direction_mₑ": {"at 3° from b": 13, "at 4° from [10−1]": 26, "at 20° from [101]": 45}, "electron_density_of_states_mass_mₑ": 15, "effective_density_of_conduction_states_at_300_K_per_cm3": 1.4e+21, "distance_to_the_next_conduction_band_of_its_spin_eV": 0.03, "hole_mass_mₑ": 16, "hole_masses_by_direction_mₑ": {"at 10° from the normal to the bc plane": 7.2, "at 10° from [01−1]": 23, "at 18° from [011]": "over 50"}, "hole_density_of_states_mass_mₑ": 11, "effective_density_of_valence_states_at_300_K_per_cm3": 9.3e+20, "distance_to_the_next_valence_band_of_its_spin_eV": 0.08}, "ground_state": {"method": "r²SCAN+U", "program": "dft", "energy_above_hull_meV_per_atom": 6, "magnetic_order": "antiferromagnetic"}, "notes_on_the_results": {"notes": ["Holes: 7.22 mₑ at 10° from the normal to the bc plane, 22.6 at 10° from [01−1] and 610 at 18° from [011], with a harmonic mean of 16.3. Their density-of-states mass, with all bands and valleys, is 11.1 mₑ. At the edge's own wavevector, the next band of its spin lies 0.21 eV lower. Among the states within 0.1 eV of the edge, that vertical distance falls to about 0.08 eV.", "The gap of these bands, 1.13 eV, is well under HSE06's, 2.58, but HSE06 can overstate the gaps of such compounds, so either may be the nearer.", "The magnetic cell is twice as large as the crystal's primitive cell. That folds the bands, so the next band can be the same one, brought from another wavevector."], "on_the_method": {"known_error": "We have no test on magnets or on bands as narrow as its electrons' and holes', whose masses depend strongly on the functional and the U, and whose real carriers often hop as small polarons."}}, "run_times": {"this_property": ["r²SCAN+U single point with band energies, 5 runs (40 atoms, 112 k-points, spin-polarised): from 83 s (bands at 1 k-point) to 6.1 min (bands at 320 k-points) on 16 vCPUs (AMD EPYC), summing to 21 min.", "BoltzTraP2, band interpolation and Boltzmann transport (40 atoms, 20 bands, 335 irreducible k-points): 5 s on 4 vCPUs (AMD EPYC).", "Together these used 5.5 vCPU-hours."]}}